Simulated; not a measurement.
{"formula": "Ni5Pd2Pt2", "space_group": "C2/m", "property": "electric field gradients and quadrupole couplings", "method": {"name": "r²SCAN", "program": "our DFT code", "known_error": "These runs use our DFT code's usual PAW data, as the ground state did."}, "notes": ["The gradients are for atoms at rest. Vzz is the tensor's principal value of largest size. A coupling is the size of eQVzz/h, for the isotope's tabulated quadrupole moment Q (Stone, IAEA, INDC(NDS)-0833, 2021). A site's number counts its element's sites in the structure's order.", "Spin–orbit coupling is left out, which can move the gradients at and beside Pt. In our tests it moved some heavy elements' by next to nothing, and Bi's in Bi₂Se₃ by over half.", "We haven't compared a gradient at Pt with measurement, so the known error doesn't cover it.", "The gradients are those of the magnetic state, whose order, uneven filling of the orbitals or slight distortion can give a site a gradient or an asymmetry that the structure's symmetry forbids. Where it makes a site's atoms differ, the largest is given. An NQR line leaves out the hyperfine field of that order, which would split it.", "The remaining notes are on the crystal's structure and ground state.", "r²SCAN can give a metal moments that are too large, or that the real one lacks, and can choose the wrong order."], "caution": "Some of these results are doubtful; see the notes after them.", "values": {"sites": {"Ni1": {"Vzz_1e21_V_per_m2": 2.17, "asymmetry": 0.08, "isotope": "61Ni", "quadrupole_coupling_size_MHz": 8.5, "highest_NQR_line_MHz": 4.26}, "Ni2": {"Vzz_1e21_V_per_m2": 2.12, "asymmetry": 0.9, "isotope": "61Ni", "quadrupole_coupling_size_MHz": 8.29, "highest_NQR_line_MHz": 4.67}, "Ni3": {"Vzz_1e21_V_per_m2": 2.44, "asymmetry": 0.8, "isotope": "61Ni", "quadrupole_coupling_size_MHz": 9.54, "highest_NQR_line_MHz": 5.25}, "Pd": {"Vzz_1e21_V_per_m2": 0.61, "asymmetry": 0.65, "isotope": "105Pd", "quadrupole_coupling_size_MHz": 9.8, "highest_NQR_line_MHz": 2.75}, "Pt": {"Vzz_1e21_V_per_m2": 0.7, "asymmetry": 0.5, "Vzz_axis": "at 14° to its shortest bond (to Ni)"}}}, "structure": {"cell": {"a": 11.029, "b": 3.752, "c": 5.85, "beta": 108.56}, "sites": [["Ni", "2a", 0, 0, 0], ["Ni", "4i", 0.2187, 0, 0.3163], ["Ni", "4i", 0.3332, 0, 0.0049], ["Pd", "4i", 0.1204, 0, 0.6779], ["Pt", "4i", 0.4374, 0, 0.6784]], "relaxed_in": "r²SCAN", "starting_structure": "a calculated one from the Alexandria database"}, "ground_state": {"method": "r²SCAN", "program": "our DFT code", "energy_above_hull_meV_per_atom": 31, "magnetic_order": "ferromagnetic"}, "notes_on_the_results": {"notes": ["At Pt, a coarser mesh of k-points changes the gradient by 12%.", "By Löwdin's projections in our DFT code, Pt's d orbitals hold 9.07 electrons, and dxy + dx²−y² − (dxz + dyz)/2 − dz² is +0.02, with z along the axis of Vzz. These counts move charge from anions to cations, so they compare only between sites with like neighbours, and to about 0.03 electron. A positive imbalance makes Vzz more positive, but uneven p orbitals, which aren't counted, often outweigh it.", "The gradient at Pd and Pt is what is left of large parts that cancel. In our repeats of gradients over 0.3 × 10²¹ V/m² that passed our other checks, our DFT code's and VASP's sizes differed by over a quarter at 3 of 36 sites of Pd.", "The gradient at Ni1, Ni2 and Ni3 is less sure than the known error says. In our repeats of gradients over 0.3 × 10²¹ V/m² that passed our other checks, our DFT code's and VASP's sizes differed by over a quarter at 17 of 48 sites of Ni, against 4% of the sites of most other elements.", "At Ni1, Ni2, Ni3 and Pd, a coarser mesh of k-points may change the gradient by up to a quarter, or by 0.04 × 10²¹ V/m² where it is small.", "Where the asymmetry is near 1, Vzz's sign and axis say little."]}, "run_times": {"this_property": ["Our DFT code, r²SCAN single point with electric field gradients (9 atoms, 3,920 k-points, spin-polarised): 9.2 min on 16 vCPUs (Intel Xeon).", "Our DFT code, r²SCAN single point with electric field gradients on a coarser k-mesh as a check (9 atoms, 1,620 k-points, spin-polarised): 3.6 min on 16 vCPUs (Intel Xeon).", "Our DFT code, r²SCAN single point (9 atoms, 784 k-points, spin-polarised): 73 s on 16 vCPUs (AMD EPYC).", "Together these used 3.7 vCPU-hours."]}}